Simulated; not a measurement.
{"material": "amorphous SiO₂/largely crystalline HfO₂ with an oxide layer of 75% Te and 25% Sr", "family": "dipole layers between amorphous silica and largely crystalline hafnia", "design": {"dopant": "Sr", "codopant": "Te", "share": 75}, "added_cations_1e14_per_cm2": {"Sr": 1.81, "Te": 5.44}, "method": "Learned potentials made this structure. NEP89 quenched the two films, and PET-MAD relaxed them, and then, with every mass set to 25 u, melted the middle of the stack at 5000 K, held it at 3200 K for 4.5 ps, cooled it to 1400 K in 9 ps and then to 100 K, and relaxed it. r²SCAN at 500 eV (PAW, Γ point, dipole correction) then relaxed it for up to 12 steps, towards 0.12 eV/Å. Atoms tagged 0 stayed where the potentials put them, and those tagged 2 moved as one body. The undoped stacks' and crystalline oxides' values were calculated beforehand in the DFT code, with the same PAW files. A threshold shift is the vacuum step of a blank, which is the same stack with a layer of HfO₂, less this stack's.", "check_against_measurements": "This method missed its check: for six elements, differences between mean shifts were 0.32 V off, where 0.25 was allowed and predicting no change gives 0.44. That supports a large change's direction, and not its size. The other quantities are unchecked. Measured with Sr alone, in other stacks: the most negative of five caps of unknown dose (Kirsch et al., Applied Physics Letters, 2008), whose shifts were 0.25 to 0.6 V in size (Sivasubramani et al., VLSI Symposium 2007). No measured shift was compared for Te.", "limits": "There is no silicon channel, gate metal or fixed charge, and the layer was put at the interface by hand. The potentials have no explicit long-range electrostatics. PET-MAD's energies favour large dipoles more than r²SCAN's do, so it probably exaggerates differences between layers. The slab's free faces can set its gap. The melt's height is fixed by an assumed volume for each oxide, which the added thickness mostly repeats.", "note": "This is one small glass. Its step scatters from glass to glass by 0.6 to 1.2 V, depending on the layer, so only the mean of many is a prediction. A state's shares are as the DFT code divides it among the atoms, and another division would give other shares.", "zero_of_the_shifts": "The blank only adds HfO₂ to HfO₂, which should shift nothing, yet its vacuum step lies 0.26 ± 0.05 V from that of the stack with no layer, for an unknown cause. So the zero of these shifts is unsure by about that much, and those from the blank were mostly more negative than the measured ones.", "threshold_shift_of_all_cells_V": {"mean": -0.873, "standard_error": 0.079, "cells": 127, "mean_from_the_stack_with_no_layer": -0.61}, "r2SCAN": {"vacuum_step_hafnia_less_silica_eV": 0.288, "slab_gap_eV": 3.097, "highest_filled_state_shares": {"Si": 0.0, "O": 0.96, "Hf": 0.04, "Te": 0.0, "Sr": 0.0}, "lowest_empty_state_shares": {"Si": 0.0, "O": 0.42, "Hf": 0.07, "Te": 0.51, "Sr": 0.0}, "threshold_shift_V": -2.14, "largest_force_left_eV_per_angstrom": 0.065, "dopants": {"Sr": {"effective_coordination_number": 5.15, "oxygen_bond_angstrom": 2.502, "share_of_its_oxygens_on_Si": 0.6, "share_of_its_oxygens_on_Hf": 0.6}, "Te": {"effective_coordination_number": 3.02, "oxygen_bond_angstrom": 1.902, "share_of_its_oxygens_on_Si": 0.11, "share_of_its_oxygens_on_Hf": 0.83}}, "Si_O_Si_bridges": 42, "oxygens_on_one_Si": 12, "O_O_bonds": 0}, "structure_from_the_learned_potentials": {"cell_angstrom": [10.5, 10.5, 30.0], "elements": "Si Si Si O O O O O Si O O O O O O O O O Si O Si O O O Si O O O O O Si O Si O O Si Si O Si Si Si O O O Si O O O Si O O Si O Si Si O O O O O O O O Si O O O Si Si O Si Si Hf O O Hf Hf O Hf O O O O O O Hf O Hf O Hf Hf O O Hf Hf O O O O Hf O O Hf O O O O Hf Hf Hf O Hf O O O O O Hf O O O O O Hf O Hf Hf O Hf O O O Hf O Hf O O O O O Hf O O O Te O O O O Te O O O Sr O Te O Te O Te Te O Sr O O O", "tags": "1010001100100101101101001010101101011000111101100110110100011001010110001221222122211212222212121222111211211122111121211121212211112222212111211111111111111111111111", "positions_angstrom": [[4.412, 8.522, 11.268], [5.356, 6.507, 6.01], [5.526, 1.618, 9.335], [4.18, 5.397, 5.849], [1.628, 4.806, 5.778], [1.114, 8.47, 7.944], [4.898, 2.547, 10.52], [4.209, 4.577, 12.33], [8.049, 5.33, 6.222], [6.78, 2.412, 8.675], [3.896, 7.741, 15.056], [6.089, 2.103, 6.158], [2.906, 4.525, 8.074], [0.819, 9.769, 18.433], [0.042, 10.028, 6.146], [1.764, 10.116, 12.734], [3.757, 7.268, 12.046], [6.75, 5.894, 5.417], [3.264, 5.517, 9.288], [5.427, 9.455, 12.146], [1.043, 8.726, 6.352], [5.366, 7.974, 10.021], [2.514, 9.02, 5.793], [9.442, 9.755, 8.478], [0.435, 1.641, 9.712], [4.476, 9.098, 7.696], [1.778, 0.987, 10.331], [7.927, 3.803, 6.731], [0.796, 9.628, 15.926], [8.487, 1.21, 6.927], [9.824, 4.045, 10.909], [3.222, 9.554, 17.33], [0.017, 8.71, 9.102], [10.438, 4.852, 12.187], [3.513, 2.834, 6.137], [1.786, 10.162, 17.13], [8.925, 1.518, 11.929], [0.571, 7.324, 5.692], [4.574, 1.642, 6.51], [4.758, 7.742, 8.53], [5.148, 4.067, 11.023], [9.702, 0.963, 10.568], [6.06, 0.221, 9.952], [6.548, 4.318, 11.714], [0.358, 5.767, 6.131], [0.449, 3.23, 10.066], [0.72, 9.088, 10.488], [5.62, 6.753, 7.593], [9.351, 6.058, 8.657], [2.38, 5.496, 10.673], [9.056, 5.006, 9.833], [4.083, 9.208, 6.116], [4.758, 5.074, 9.81], [9.637, 5.65, 13.386], [9.804, 0.37, 7.35], [9.624, 7.412, 9.47], [4.896, 7.964, 5.391], [0.142, 5.61, 7.752], [4.504, 1.344, 8.114], [7.825, 9.025, 11.215], [2.251, 5.769, 13.514], [0.369, 1.413, 8.054], [4.37, 0.25, 5.692], [3.064, 5.774, 12.156], [9.456, 5.36, 5.396], [3.281, 9.443, 10.633], [3.315, 7.041, 8.697], [1.859, 10.07, 11.151], [6.664, 10.182, 11.355], [8.207, 6.273, 7.543], [3.06, 4.377, 6.45], [7.349, 2.369, 7.139], [6.417, 5.018, 13.62], [9.879, 5.215, 24.553], [6.382, 8.022, 24.608], [8.072, 10.2, 20.536], [1.132, 9.173, 24.177], [9.881, 10.465, 24.554], [8.13, 3.923, 24.182], [9.778, 1.147, 20.938], [1.131, 7.704, 22.786], [1.129, 5.179, 22.595], [2.88, 5.216, 24.548], [6.543, 1.248, 20.922], [4.931, 10.372, 19.383], [2.881, 1.34, 23.078], [4.903, 10.458, 15.238], [8.133, 9.172, 24.181], [6.378, 2.773, 24.609], [6.38, 1.336, 23.084], [1.13, 3.924, 24.176], [8.128, 2.452, 22.795], [2.883, 1.324, 20.948], [2.882, 6.59, 23.078], [4.693, 8.824, 20.588], [4.639, 10.429, 22.596], [1.812, 6.378, 16.259], [2.882, 8.026, 24.604], [4.636, 5.18, 22.597], [4.631, 3.923, 24.179], [10.105, 9.186, 20.6], [6.426, 6.276, 15.429], [1.067, 0.282, 20.432], [8.131, 7.702, 22.792], [6.493, 6.904, 12.779], [0.78, 6.232, 18.78], [8.13, 5.176, 22.598], [10.376, 5.879, 16.882], [9.437, 9.539, 17.072], [2.396, 2.983, 17.728], [4.633, 7.704, 22.79], [9.878, 1.337, 23.081], [5.09, 3.83, 20.071], [3.684, 4.876, 17.579], [6.666, 1.319, 16.983], [2.513, 6.341, 20.857], [8.13, 10.427, 22.599], [4.723, 1.873, 20.208], [6.38, 5.214, 24.555], [9.498, 1.332, 16.402], [1.965, 1.238, 16.747], [9.721, 3.859, 20.037], [1.129, 10.429, 22.594], [4.954, 0.128, 17.33], [9.884, 8.025, 24.604], [0.943, 7.823, 20.095], [4.634, 9.173, 24.179], [1.128, 2.452, 22.787], [0.812, 4.932, 20.518], [0.326, 3.806, 17.511], [2.475, 9.093, 20.515], [10.172, 6.534, 21.022], [6.382, 6.587, 23.082], [4.631, 2.454, 22.789], [9.88, 6.588, 23.08], [6.381, 10.463, 24.557], [2.882, 10.466, 24.547], [6.643, 8.863, 20.888], [2.879, 2.776, 24.602], [9.483, 7.59, 17.17], [3.941, 5.324, 19.618], [2.372, 3.64, 15.711], [9.881, 2.775, 24.606], [5.84, 8.792, 17.033], [3.226, 5.358, 15.619], [7.406, 0.889, 12.092], [0.917, 1.855, 19.008], [9.655, 1.376, 13.314], [4.821, 7.106, 19.674], [5.554, 8.634, 15.151], [4.097, 1.975, 18.23], [8.121, 9.813, 15.524], [8.513, 4.809, 16.877], [1.154, 1.398, 14.446], [9.235, 7.092, 12.613], [7.814, 1.206, 15.479], [8.428, 10.223, 18.594], [7.748, 7.137, 11.394], [6.226, 3.752, 15.288], [6.649, 4.928, 16.75], [9.708, 2.634, 18.608], [8.716, 3.058, 11.479], [1.611, 8.085, 14.218], [8.3, 4.809, 13.693], [2.338, 3.959, 19.607], [10.307, 6.037, 14.768]]}, "structure_after_r2SCAN": {"cell_angstrom": [10.5, 10.5, 30.0], "elements": "Si Si Si O O O O O Si O O O O O O O O O Si O Si O O O Si O O O O O Si O Si O O Si Si O Si Si Si O O O Si O O O Si O O Si O Si Si O O O O O O O O Si O O O Si Si O Si Si Hf O O Hf Hf O Hf O O O O O O Hf O Hf O Hf Hf O O Hf Hf O O O O Hf O O Hf O O O O Hf Hf Hf O Hf O O O O O Hf O O O O O Hf O Hf Hf O Hf O O O Hf O Hf O O O O O Hf O O O Te O O O O Te O O O Sr O Te O Te O Te Te O Sr O O O", "tags": "1010001100100101101101001010101101011000111101100110110100011001010110001221222122211212222212121222111211211122111121211121212211112222212111211111111111111111111111", "positions_angstrom": [[4.385, 8.56, 11.225], [5.356, 6.507, 6.01], [5.518, 1.638, 9.338], [4.18, 5.397, 5.849], [1.628, 4.806, 5.778], [1.114, 8.47, 7.944], [4.904, 2.572, 10.522], [4.179, 4.61, 12.292], [8.049, 5.33, 6.222], [6.78, 2.412, 8.675], [3.913, 7.881, 14.861], [6.089, 2.103, 6.158], [2.906, 4.525, 8.074], [0.776, 9.951, 18.228], [0.042, 10.028, 6.146], [1.833, 10.194, 12.667], [3.704, 7.299, 11.946], [6.75, 5.894, 5.417], [3.269, 5.517, 9.279], [5.385, 9.499, 12.105], [1.043, 8.726, 6.352], [5.369, 7.991, 10.007], [2.514, 9.02, 5.793], [9.442, 9.755, 8.478], [0.422, 1.675, 9.692], [4.476, 9.098, 7.696], [1.777, 1.04, 10.293], [7.927, 3.803, 6.731], [0.781, 9.8, 15.726], [8.487, 1.21, 6.927], [9.789, 4.057, 10.888], [3.192, 9.704, 17.135], [0.017, 8.71, 9.102], [10.406, 4.886, 12.138], [3.513, 2.834, 6.137], [1.759, 10.316, 16.942], [8.915, 1.52, 11.876], [0.571, 7.324, 5.692], [4.574, 1.642, 6.51], [4.758, 7.742, 8.53], [5.155, 4.1, 11.023], [9.674, 0.988, 10.499], [6.045, 0.232, 9.923], [6.546, 4.381, 11.713], [0.358, 5.767, 6.131], [0.425, 3.262, 10.041], [0.726, 9.124, 10.472], [5.62, 6.753, 7.593], [9.351, 6.058, 8.657], [2.353, 5.482, 10.626], [9.011, 5.0, 9.805], [4.083, 9.208, 6.116], [4.768, 5.088, 9.789], [9.593, 5.726, 13.301], [9.804, 0.37, 7.35], [9.644, 7.405, 9.467], [4.896, 7.964, 5.391], [0.142, 5.61, 7.752], [4.504, 1.344, 8.114], [7.776, 9.024, 11.151], [2.196, 5.825, 13.431], [0.369, 1.413, 8.054], [4.37, 0.25, 5.692], [3.032, 5.802, 12.1], [9.456, 5.36, 5.396], [3.287, 9.486, 10.539], [3.315, 7.041, 8.697], [1.883, 10.117, 11.092], [6.646, 10.193, 11.325], [8.207, 6.273, 7.543], [3.06, 4.377, 6.45], [7.349, 2.369, 7.139], [6.393, 5.104, 13.641], [9.85, 5.404, 24.307], [6.353, 8.211, 24.362], [8.055, 10.334, 20.312], [1.103, 9.362, 23.931], [9.852, 10.654, 24.308], [8.101, 4.111, 23.936], [9.746, 1.343, 20.66], [1.102, 7.892, 22.541], [1.1, 5.367, 22.349], [2.85, 5.404, 24.303], [6.528, 1.417, 20.682], [4.91, 10.548, 19.165], [2.852, 1.528, 22.833], [4.856, 10.624, 15.033], [8.104, 9.361, 23.936], [6.349, 2.961, 24.363], [6.351, 1.525, 22.838], [1.101, 4.112, 23.931], [8.099, 2.64, 22.549], [2.865, 1.509, 20.708], [2.852, 6.778, 22.833], [4.666, 9.002, 20.381], [4.61, 10.617, 22.35], [1.816, 6.508, 16.107], [2.853, 8.214, 24.358], [4.607, 5.368, 22.351], [4.602, 4.112, 23.933], [10.068, 9.368, 20.4], [6.482, 6.443, 15.338], [1.066, 0.466, 20.217], [8.102, 7.891, 22.547], [6.428, 6.957, 12.694], [0.783, 6.421, 18.584], [8.101, 5.364, 22.353], [10.372, 6.026, 16.754], [9.41, 9.691, 16.857], [2.384, 3.136, 17.557], [4.604, 7.892, 22.545], [9.849, 1.526, 22.836], [5.123, 3.999, 19.828], [3.727, 5.058, 17.396], [6.658, 1.462, 16.8], [2.498, 6.525, 20.645], [8.101, 10.615, 22.353], [4.724, 2.047, 19.997], [6.351, 5.402, 24.31], [9.482, 1.509, 16.227], [1.948, 1.394, 16.58], [9.701, 4.051, 19.86], [1.1, 10.617, 22.349], [4.92, 0.312, 17.13], [9.855, 8.213, 24.359], [0.913, 8.008, 19.913], [4.605, 9.362, 23.934], [1.099, 2.641, 22.542], [0.808, 5.112, 20.307], [0.304, 3.971, 17.359], [2.452, 9.28, 20.3], [10.143, 6.699, 20.786], [6.353, 6.775, 22.837], [4.602, 2.642, 22.544], [9.851, 6.776, 22.835], [6.352, 10.652, 24.312], [2.853, 10.654, 24.302], [6.613, 9.02, 20.672], [2.85, 2.964, 24.357], [9.473, 7.75, 16.963], [3.954, 5.5, 19.452], [2.388, 3.786, 15.552], [9.852, 2.963, 24.36], [5.816, 8.971, 16.852], [3.236, 5.494, 15.489], [7.4, 0.893, 12.051], [0.921, 2.051, 18.825], [9.688, 1.358, 13.226], [4.807, 7.282, 19.462], [5.538, 8.815, 14.982], [4.093, 2.15, 18.012], [8.097, 10.002, 15.3], [8.495, 4.973, 16.796], [1.222, 1.56, 14.297], [9.146, 7.102, 12.455], [7.818, 1.386, 15.32], [8.401, 10.347, 18.368], [7.642, 7.141, 11.296], [6.165, 3.935, 15.334], [6.65, 5.174, 16.732], [9.691, 2.793, 18.482], [8.685, 3.064, 11.453], [1.596, 8.184, 14.127], [8.278, 4.869, 13.657], [2.351, 4.15, 19.402], [10.287, 6.192, 14.635]]}, "run_times": ["melt and quench of 2 cells with the learned potential PET-MAD, 64 runs (166 atoms): 2,461 to 4,590 s each on 4 vCPUs (AMD EPYC, Intel Xeon).", "r²SCAN relaxation, 128 runs (166 atoms): 135 to 1,340 s each on 16 vCPUs (AMD EPYC, Intel Xeon).", "HSE06 single point, 3 runs (166 atoms): 553 to 999 s each on 16 vCPUs (AMD EPYC, Intel Xeon)."]}